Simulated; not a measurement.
{"series": "The ions of Ti(NH2)ₙ, in the gas", "what_changes": "the number of NH2 ligands, n", "about": "These values are gathered from the members' own records, and the series may have further members that aren't given here. A pair of members is compared in the methods that have both. The methods disagree on it if two put it in opposite orders, each by more than any stated margin, and it's otherwise too close to tell if one is within that margin. Signs are counted likewise. A percentage is null where the mean size is within the margin. Agreement between methods doesn't show that they're right.", "quantities": [{"quantity": "the vertical ionisation energy, in eV", "methods_and_checks": ["Single points in PySCF, in a triple-zeta basis with diffuse functions (quadruple zeta for CCSD(T)), on ωB97X-D3(BJ) structures, with a shared spin–orbit shift and, unless the value is vertical, zero-point energy. A member may never have been made. The check that follows covers only the members that are marked as within it. On 24 measured vertical ionisation energies of transition metals' compounds (d⁰ and d¹⁰ halides and oxides, metallocenes and two carbonyls), ωB97M-V is off by a mean of 0.22 eV (2.3%), which passes the limit of 5% that was set beforehand, as do its trends."], "members": [{"member": "Ti(NH2)", "ωB97M-V": 6.18, "PBE0-D3(BJ)": 6.33, "r²SCAN-D4": 6.42, "B2GP-PLYP-D3(BJ)": 6.23, "CCSD(T)": 6.3}, {"member": "Ti(NH2)2", "ωB97M-V": 6.45, "PBE0-D3(BJ)": 6.48, "r²SCAN-D4": 6.48, "B2GP-PLYP-D3(BJ)": 6.46, "CCSD(T)": 6.5}, {"member": "Ti(NH2)3", "ωB97M-V": 6.68, "PBE0-D3(BJ)": 6.55, "r²SCAN-D4": 6.3, "B2GP-PLYP-D3(BJ)": 6.35, "CCSD(T)": 6.48}, {"member": "Ti(NH2)4", "note": "In the reference determinant of B2GP-PLYP-D3(BJ), Ti(NH2)4⁺ at the neutral's structure is a mixture of spins (⟨S²⟩ is 0.91, against 0.75 for a pure doublet), which makes B2GP-PLYP-D3(BJ) less sure.", "ωB97M-V": 9.01, "PBE0-D3(BJ)": 8.63, "r²SCAN-D4": 8.33, "B2GP-PLYP-D3(BJ)": 8.93, "CCSD(T)": 9.0}], "agreement": {"margin": 0.05, "all methods": {"on_each_member's_sign": {"agree": 4, "disagree": 0}, "on_each_pair's_order": {"agree": 4, "disagree": 2}}, "PBE0-D3(BJ) against ωB97M-V": {"on_each_member's_sign": {"agree": 4, "disagree": 0}, "on_each_pair's_order": {"agree": 6, "disagree": 0}, "mean_difference": -0.0825, "mean_absolute_difference_as_percent_of_the_mean_size": 2.4, "mean_absolute_difference_in_changes_between_members_as_percent_of_their_mean_size": 20.1}, "r²SCAN-D4 against ωB97M-V": {"on_each_member's_sign": {"agree": 4, "disagree": 0}, "on_each_pair's_order": {"agree": 4, "disagree": 2}, "mean_difference": -0.197, "mean_absolute_difference_as_percent_of_the_mean_size": 4.7, "mean_absolute_difference_in_changes_between_members_as_percent_of_their_mean_size": 36.4}, "B2GP-PLYP-D3(BJ) against ωB97M-V": {"on_each_member's_sign": {"agree": 4, "disagree": 0}, "on_each_pair's_order": {"agree": 5, "disagree": 1}, "mean_difference": -0.0875, "mean_absolute_difference_as_percent_of_the_mean_size": 1.7, "mean_absolute_difference_in_changes_between_members_as_percent_of_their_mean_size": 14.1}, "CCSD(T) against ωB97M-V": {"on_each_member's_sign": {"agree": 4, "disagree": 0}, "on_each_pair's_order": {"agree": 5, "disagree": 0, "too_close_to_tell": 1}, "mean_difference": -0.01, "mean_absolute_difference_as_percent_of_the_mean_size": 1.3, "mean_absolute_difference_in_changes_between_members_as_percent_of_their_mean_size": 11.7}}}, {"quantity": "the adiabatic ionisation energy, in eV", "methods_and_checks": ["Single points in PySCF, in a triple-zeta basis with diffuse functions (quadruple zeta for CCSD(T)), on ωB97X-D3(BJ) structures, with a shared spin–orbit shift and, unless the value is vertical, zero-point energy. A member may never have been made. Each ion has the lowest form that any start reached. Other isomers weren't searched for, and may lie lower. The check that follows covers only the members that are marked as within it. On 23 measured adiabatic ionisation energies of transition metals' compounds (small oxides, carbonyls, Cp compounds and three monofluorides), ωB97M-V is off by a mean of 0.22 eV (2.9%), which passes the limit of 5% that was set beforehand, as do its trends."], "members": [{"member": "Ti(NH2)", "ωB97M-V": 6.16, "PBE0-D3(BJ)": 6.3, "r²SCAN-D4": 6.4, "B2GP-PLYP-D3(BJ)": 6.22, "CCSD(T)": 6.29}, {"member": "Ti(NH2)2", "ωB97M-V": 6.32, "PBE0-D3(BJ)": 6.34, "r²SCAN-D4": 6.36, "B2GP-PLYP-D3(BJ)": 6.34, "CCSD(T)": 6.39}, {"member": "Ti(NH2)3", "ωB97M-V": 6.49, "PBE0-D3(BJ)": 6.37, "r²SCAN-D4": 6.19, "B2GP-PLYP-D3(BJ)": 6.26, "CCSD(T)": 6.39}, {"member": "Ti(NH2)4", "ωB97M-V": 8.12, "PBE0-D3(BJ)": 7.9, "r²SCAN-D4": 7.77, "B2GP-PLYP-D3(BJ)": 8.03, "CCSD(T)": 8.14}], "agreement": {"margin": 0.05, "all methods": {"on_each_member's_sign": {"agree": 4, "disagree": 0}, "on_each_pair's_order": {"agree": 3, "disagree": 2, "too_close_to_tell": 1}}, "PBE0-D3(BJ) against ωB97M-V": {"on_each_member's_sign": {"agree": 4, "disagree": 0}, "on_each_pair's_order": {"agree": 4, "disagree": 0, "too_close_to_tell": 2}, "mean_difference": -0.045, "mean_absolute_difference_as_percent_of_the_mean_size": 1.8, "mean_absolute_difference_in_changes_between_members_as_percent_of_their_mean_size": 20.2}, "r²SCAN-D4 against ωB97M-V": {"on_each_member's_sign": {"agree": 4, "disagree": 0}, "on_each_pair's_order": {"agree": 3, "disagree": 2, "too_close_to_tell": 1}, "mean_difference": -0.0925, "mean_absolute_difference_as_percent_of_the_mean_size": 3.4, "mean_absolute_difference_in_changes_between_members_as_percent_of_their_mean_size": 34.9}, "B2GP-PLYP-D3(BJ) against ωB97M-V": {"on_each_member's_sign": {"agree": 4, "disagree": 0}, "on_each_pair's_order": {"agree": 4, "disagree": 1, "too_close_to_tell": 1}, "mean_difference": -0.06, "mean_absolute_difference_as_percent_of_the_mean_size": 1.5, "mean_absolute_difference_in_changes_between_members_as_percent_of_their_mean_size": 16.2}, "CCSD(T) against ωB97M-V": {"on_each_member's_sign": {"agree": 4, "disagree": 0}, "on_each_pair's_order": {"agree": 5, "disagree": 0, "too_close_to_tell": 1}, "mean_difference": 0.03, "mean_absolute_difference_as_percent_of_the_mean_size": 1.2, "mean_absolute_difference_in_changes_between_members_as_percent_of_their_mean_size": 12.2}}}, {"quantity": "the adiabatic electron affinity, in eV", "methods_and_checks": ["Single points in PySCF, in a triple-zeta basis with diffuse functions (quadruple zeta for CCSD(T)), on ωB97X-D3(BJ) structures, with a shared spin–orbit shift and, unless the value is vertical, zero-point energy. A member may never have been made. Each ion has the lowest form that any start reached. Other isomers weren't searched for, and may lie lower. The check that follows covers only the members that are marked as within it. On 36 measured adiabatic electron affinities of transition metals' compounds (mostly oxides and carbonyls, with only two halides), ωB97M-V is off by a mean of 0.20 eV (9.8%), which passes the limit of 12% that was set beforehand, as do its trends."], "members": [{"member": "Ti(NH2)", "ωB97M-V": 0.73, "PBE0-D3(BJ)": 0.56, "r²SCAN-D4": 0.48, "B2GP-PLYP-D3(BJ)": 0.68, "CCSD(T)": 0.86}, {"member": "Ti(NH2)2", "note": "In the reference determinant of CCSD(T), Ti(NH2)2⁻ is a mixture of spins (⟨S²⟩ is 1.18, against 0.75 for a pure doublet), which makes CCSD(T) and B2GP-PLYP-D3(BJ) less sure.", "ωB97M-V": 0.42, "PBE0-D3(BJ)": 0.32, "r²SCAN-D4": 0.27, "B2GP-PLYP-D3(BJ)": 0.3, "CCSD(T)": 0.53}, {"member": "Ti(NH2)3", "note": "In ωB97M-V the anion lies above the neutral and a free electron, so it's at best metastable. The methods disagree on the spin of Ti(NH2)3⁻: the triplet is lower in PBE0-D3(BJ) and B2GP-PLYP-D3(BJ), by up to 0.10 eV. The relaxed Ti(NH2)3⁻ is taken as the singlet in every method. Ti(NH2)3⁻ holds its electron so weakly that more diffuse functions might bind it markedly more. Its own record has more doubts.", "ωB97M-V": -0.14, "PBE0-D3(BJ)": -0.21, "r²SCAN-D4": -0.15, "B2GP-PLYP-D3(BJ)": -0.22, "CCSD(T)": -0.06}, {"member": "Ti(NH2)4", "ωB97M-V": 0.3, "PBE0-D3(BJ)": 0.11, "r²SCAN-D4": -0.14, "B2GP-PLYP-D3(BJ)": 0.08, "CCSD(T)": 0.13}], "agreement": {"margin": 0.05, "all methods": {"on_each_member's_sign": {"agree": 3, "disagree": 1}, "on_each_pair's_order": {"agree": 5, "disagree": 0, "too_close_to_tell": 1}}, "PBE0-D3(BJ) against ωB97M-V": {"on_each_member's_sign": {"agree": 4, "disagree": 0}, "on_each_pair's_order": {"agree": 6, "disagree": 0}, "mean_difference": -0.132, "mean_absolute_difference_as_percent_of_the_mean_size": 33.3, "mean_absolute_difference_in_changes_between_members_as_percent_of_their_mean_size": 15.8}, "r²SCAN-D4 against ωB97M-V": {"on_each_member's_sign": {"agree": 3, "disagree": 1}, "on_each_pair's_order": {"agree": 5, "disagree": 0, "too_close_to_tell": 1}, "mean_difference": -0.212, "mean_absolute_difference_as_percent_of_the_mean_size": 53.5, "mean_absolute_difference_in_changes_between_members_as_percent_of_their_mean_size": 50.9}, "B2GP-PLYP-D3(BJ) against ωB97M-V": {"on_each_member's_sign": {"agree": 4, "disagree": 0}, "on_each_pair's_order": {"agree": 6, "disagree": 0}, "mean_difference": -0.117, "mean_absolute_difference_as_percent_of_the_mean_size": 29.6, "mean_absolute_difference_in_changes_between_members_as_percent_of_their_mean_size": 20.1}, "CCSD(T) against ωB97M-V": {"on_each_member's_sign": {"agree": 4, "disagree": 0}, "on_each_pair's_order": {"agree": 6, "disagree": 0}, "mean_difference": 0.0375, "mean_absolute_difference_as_percent_of_the_mean_size": 30.8, "mean_absolute_difference_in_changes_between_members_as_percent_of_their_mean_size": 34.1}}}, {"quantity": "the peak of the total cross section for ionisation by electrons, in Å²", "methods_and_checks": ["The binary-encounter-Bethe (BEB) model, on PySCF's Hartree–Fock orbitals with its threshold moved to DFT's ionisation energy, or on G₀W₀'s levels from ωB97X-D3(BJ). Both have core potentials beyond Ne. On 1 measured peak cross section of a transition metal's compound, BEB on Hartree–Fock's levels is off by 0.30 Å² (2.0%), but that is too few to judge."], "members": [{"member": "Ti(NH2)", "BEB on Hartree–Fock's levels": 7.49, "BEB on G₀W₀'s levels": 8.58}, {"member": "Ti(NH2)2", "BEB on Hartree–Fock's levels": 9.46, "BEB on G₀W₀'s levels": 10.9}, {"member": "Ti(NH2)3", "BEB on Hartree–Fock's levels": 11.7, "BEB on G₀W₀'s levels": 13.3}, {"member": "Ti(NH2)4", "BEB on Hartree–Fock's levels": 14.4, "BEB on G₀W₀'s levels": 16.3}], "agreement": {"BEB on G₀W₀'s levels against BEB on Hartree–Fock's levels": {"on_each_member's_sign": {"agree": 4, "disagree": 0}, "on_each_pair's_order": {"agree": 6, "disagree": 0}, "mean_difference": 1.51, "mean_absolute_difference_as_percent_of_the_mean_size": 14.0, "mean_absolute_difference_in_changes_between_members_as_percent_of_their_mean_size": 11.3}}}, {"quantity": "the mean static electronic polarisability, in Å³", "methods_and_checks": ["ωB97M-V without its VV10 term, in PySCF, with all electrons in x2c-TZVPPall and diffuse functions. The polarisability is the electronic part alone, from the dipole in small static fields. The check that follows covers only the members that are marked as within it. On 16 measured polarisabilities (of hydrides, halides, three metallocenes and OsO4), ωB97M-V is off by a mean of 0.31 Å³ (3.6%), which passes the limit of 6% that was set beforehand, as do its trends."], "members": [{"member": "Ti(NH2)", "ωB97M-V": 16.2}, {"member": "Ti(NH2)2", "ωB97M-V": 12.3}, {"member": "Ti(NH2)3", "ωB97M-V": 10.2}, {"member": "Ti(NH2)4", "ωB97M-V": 11.7}]}]}